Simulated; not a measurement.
{"material": "amorphous SiO₂/largely crystalline HfO₂ with an oxide layer of 50% Al and 50% Dy", "family": "dipole layers between amorphous silica and largely crystalline hafnia", "design": {"dopant": "Al", "codopant": "Dy", "share": 50}, "added_cations_1e14_per_cm2": {"Al": 3.63, "Dy": 3.63}, "method": "Learned potentials made this structure. NEP89 quenched the two films, and PET-MAD relaxed them, and then, with every mass set to 25 u, melted the middle of the stack at 5000 K, held it at 3200 K for 4.5 ps, cooled it to 1400 K in 9 ps and then to 100 K, and relaxed it. r²SCAN in our DFT code at 500 eV (PAW, Γ point, dipole correction) then relaxed it for up to 12 steps, towards 0.12 eV/Å. Atoms tagged 0 stayed where the potentials put them, and those tagged 2 moved as one body. The undoped stacks' and crystalline oxides' values were calculated beforehand in our DFT code, with the same PAW files. A threshold shift is the vacuum step of a blank, which is the same stack with a layer of HfO₂, less this stack's. The learned potential is poor for open 4f shells, so it melted Y in place of Dy, and only the DFT relaxation tells the two apart. There Dy is trivalent, with its 4f electrons held in the core, so their levels are left out of the gap.", "check_against_measurements": "This method missed its check: for six elements, differences between mean shifts were 0.32 V off, where 0.25 was allowed and predicting no change gives 0.44. That supports a large change's direction, and not its size. The other quantities are unchecked. Measured with Al alone, in other stacks: +40 mV for each 10¹⁴/cm² (Suarez-Segovia et al., IEEE Electron Device Letters), and +0.12 V for 0.56 nm of its oxide (Zheng et al., IEEE Transactions on Electron Devices, 2022). Measured with Dy alone, in other stacks: about −0.25 V from a 1 nm cap, of which an unknown share reached the interface (Van Elshocht et al., Journal of Vacuum Science and Technology B 27, 209, 2009).", "limits": "There is no silicon channel, gate metal or fixed charge, and the layer was put at the interface by hand. The potentials have no explicit long-range electrostatics. PET-MAD's energies favour large dipoles more than r²SCAN's do, so it probably exaggerates differences between layers. The slab's free faces can set its gap. The melt's height is fixed by an assumed volume for each oxide, which the added thickness mostly repeats.", "note": "This is one small glass. Its step scatters from glass to glass by 0.6 to 1.2 V, depending on the layer, so only the mean of many is a prediction. A state's shares are as our DFT code divides it among the atoms, and another division would give other shares.", "caution": "Some of these results are doubtful; see the notes after them.", "zero_of_the_shifts": "The blank only adds HfO₂ to HfO₂, which should shift nothing, yet its vacuum step lies 0.26 ± 0.05 V from that of the stack with no layer, for an unknown cause. So the zero of these shifts is unsure by about that much, and those from the blank were mostly more negative than the measured ones. This layer's mean shift is negative from the blank and positive from the stack with no layer, so the calculation doesn't show which way it moves a threshold.", "threshold_shift_of_all_cells_V": {"mean": -0.203, "standard_error": 0.077, "cells": 127, "mean_from_the_stack_with_no_layer": 0.067}, "r2SCAN": {"vacuum_step_hafnia_less_silica_eV": -1.574, "slab_gap_eV": 4.169, "highest_filled_state_shares": {"Si": 0.04, "O": 0.95, "Hf": 0.0, "Al": 0.0, "Dy": 0.01}, "lowest_empty_state_shares": {"Si": 0.0, "O": 0.41, "Hf": 0.59, "Al": 0.0, "Dy": 0.0}, "threshold_shift_V": 0.722, "largest_force_left_eV_per_angstrom": 0.141, "dopants": {"Al": {"effective_coordination_number": 4.11, "oxygen_bond_angstrom": 1.783, "share_of_its_oxygens_on_Si": 0.47, "share_of_its_oxygens_on_Hf": 0.47}, "Dy": {"effective_coordination_number": 5.19, "oxygen_bond_angstrom": 2.244, "share_of_its_oxygens_on_Si": 0.5, "share_of_its_oxygens_on_Hf": 0.4}}, "Si_O_Si_bridges": 41, "oxygens_on_one_Si": 14, "O_O_bonds": 0}, "structure_from_the_learned_potentials": {"cell_angstrom": [10.5, 10.5, 29.0], "elements": "Si O Si O O O O O O Si O O O O Si Si O Si O Si O O O O Si O Si Si O O Si O O Si Si Si O O O Si O Si O O O Si Si Si Si O O O O O O O O O O O Si Si O O Si O O Si O O O O O O O Hf Hf O O Hf O O O Hf O O Hf O Hf O O Hf O Hf O O Hf Hf O O Hf O O Hf O O O O Hf Hf Hf O O O O O Hf O Hf O O O O O O O O Hf Hf O O O Hf Hf Hf O O O O O O Hf Hf O Al O O Dy O O O O O Al Dy O O Dy Dy O O O Al Al", "tags": "00010100001101010001111001111001111101100101001000011001000111011110001111212111112121212121211111221211212122221112212222211211122122121222122211111111111111111111", "positions_angstrom": [[9.522, 5.212, 6.623], [1.116, 10.161, 7.834], [8.882, 2.516, 6.616], [1.671, 8.189, 13.045], [2.77, 6.05, 5.791], [8.755, 2.579, 12.856], [8.828, 3.955, 5.839], [6.67, 3.954, 9.189], [2.35, 8.626, 5.909], [1.227, 9.735, 6.244], [9.829, 7.329, 13.249], [1.157, 5.569, 12.461], [7.623, 1.512, 6.349], [4.221, 8.168, 10.331], [9.323, 7.994, 6.563], [3.441, 4.51, 9.326], [2.025, 3.406, 5.528], [4.542, 7.228, 9.074], [2.175, 1.933, 7.579], [2.037, 8.493, 14.597], [8.79, 1.478, 10.675], [0.153, 1.393, 9.167], [3.011, 3.465, 12.368], [5.944, 7.46, 8.255], [6.15, 8.318, 6.875], [4.494, 9.646, 12.414], [9.026, 8.505, 14.081], [9.832, 8.037, 9.71], [2.614, 0.709, 9.986], [8.635, 5.38, 7.991], [1.447, 2.0, 6.122], [7.022, 9.83, 10.724], [5.776, 1.964, 11.12], [7.472, 8.452, 11.36], [9.428, 2.869, 11.419], [1.683, 4.228, 11.72], [1.71, 0.561, 5.401], [4.196, 3.124, 9.642], [6.241, 7.544, 11.824], [3.375, 7.465, 6.359], [9.518, 6.581, 5.781], [3.715, 3.476, 13.911], [7.717, 8.217, 6.455], [4.476, 5.704, 9.601], [3.365, 7.484, 7.984], [2.111, 4.739, 6.504], [0.648, 7.116, 12.322], [8.258, 4.146, 8.966], [6.875, 0.624, 7.515], [3.033, 4.495, 7.8], [9.944, 7.774, 8.069], [5.296, 3.772, 14.09], [0.524, 3.077, 11.682], [5.924, 9.937, 6.968], [8.842, 2.826, 8.214], [9.897, 9.625, 10.019], [4.935, 7.755, 5.904], [0.576, 4.932, 7.003], [10.242, 9.147, 5.874], [0.471, 7.398, 10.713], [9.305, 0.499, 9.418], [5.742, 2.657, 9.632], [5.98, 1.523, 8.508], [8.437, 7.547, 10.401], [4.693, 8.089, 11.907], [8.95, 4.104, 10.453], [8.073, 9.042, 12.836], [1.67, 0.915, 8.731], [10.326, 1.927, 6.244], [8.086, 10.448, 8.361], [2.104, 4.605, 10.216], [4.035, 6.866, 12.725], [3.47, 1.852, 14.182], [7.091, 5.82, 17.586], [1.34, 4.687, 23.595], [1.15, 2.034, 18.055], [8.346, 6.132, 22.064], [8.642, 8.421, 19.243], [7.995, 0.26, 19.933], [10.145, 9.844, 19.462], [10.446, 9.429, 17.493], [1.389, 5.703, 19.926], [6.589, 2.296, 21.589], [10.042, 5.074, 19.284], [1.334, 2.243, 23.532], [10.078, 6.54, 17.87], [3.089, 3.539, 23.171], [0.266, 1.4, 16.221], [6.59, 3.546, 23.175], [1.236, 8.533, 19.587], [4.844, 9.937, 23.591], [3.231, 5.145, 19.158], [10.087, 7.539, 21.574], [3.116, 9.59, 19.631], [8.53, 3.685, 19.114], [1.526, 0.588, 19.801], [8.0, 1.817, 18.627], [4.423, 2.245, 18.287], [6.594, 10.266, 21.778], [8.346, 9.944, 23.589], [6.678, 4.774, 19.267], [3.094, 5.01, 21.779], [2.943, 6.5, 17.742], [6.759, 8.994, 19.804], [10.09, 10.265, 21.767], [4.959, 5.723, 20.002], [3.088, 2.289, 21.583], [9.747, 9.908, 14.54], [4.844, 0.88, 22.069], [10.093, 8.793, 23.157], [1.341, 0.877, 22.056], [10.082, 2.293, 21.577], [8.236, 5.95, 19.999], [2.796, 3.188, 18.984], [6.672, 8.656, 17.772], [8.342, 2.251, 23.541], [4.844, 6.128, 22.068], [4.848, 4.36, 17.849], [3.095, 8.791, 23.161], [6.604, 7.544, 21.582], [3.097, 7.537, 21.579], [3.095, 10.262, 21.771], [4.838, 4.689, 23.599], [9.926, 1.255, 18.756], [5.305, 2.263, 16.418], [1.343, 7.496, 23.527], [6.249, 2.729, 19.079], [8.255, 7.433, 17.362], [5.943, 4.31, 15.979], [8.353, 7.5, 23.54], [6.592, 5.017, 21.785], [7.046, 0.99, 14.385], [8.341, 0.884, 22.063], [1.342, 6.123, 22.06], [1.314, 7.706, 17.709], [4.836, 2.246, 23.545], [4.831, 8.534, 19.539], [4.848, 7.497, 23.537], [8.343, 4.694, 23.596], [10.092, 5.01, 21.775], [4.499, 0.689, 19.676], [6.598, 8.794, 23.167], [10.089, 3.54, 23.167], [1.344, 9.937, 23.582], [0.36, 10.14, 15.888], [3.052, 4.768, 14.619], [0.901, 8.067, 15.679], [7.271, 0.786, 12.277], [2.866, 9.139, 17.69], [3.375, 7.77, 15.079], [0.435, 3.831, 18.027], [4.856, 10.189, 15.911], [2.885, 1.407, 17.093], [3.412, 0.691, 15.565], [4.68, 8.044, 16.942], [8.364, 7.862, 15.421], [5.337, 6.227, 15.538], [8.844, 2.075, 15.089], [3.748, 1.054, 11.713], [7.669, 0.956, 16.901], [2.061, 10.112, 14.979], [7.775, 3.691, 15.912], [6.213, 0.815, 15.881], [4.025, 6.261, 14.355]]}, "structure_after_r2SCAN": {"cell_angstrom": [10.5, 10.5, 29.0], "elements": "Si O Si O O O O O O Si O O O O Si Si O Si O Si O O O O Si O Si Si O O Si O O Si Si Si O O O Si O Si O O O Si Si Si Si O O O O O O O O O O O Si Si O O Si O O Si O O O O O O O Hf Hf O O Hf O O O Hf O O Hf O Hf O O Hf O Hf O O Hf Hf O O Hf O O Hf O O O O Hf Hf Hf O O O O O Hf O Hf O O O O O O O O Hf Hf O O O Hf Hf Hf O O O O O O Hf Hf O Al O O Dy O O O O O Al Dy O O Dy Dy O O O Al Al", "tags": "00010100001101010001111001111001111101100101001000011001000111011110001111212111112121212121211111221211212122221112212222211211122122121222122211111111111111111111", "positions_angstrom": [[9.522, 5.212, 6.623], [1.116, 10.161, 7.834], [8.882, 2.516, 6.616], [1.558, 8.203, 12.83], [2.77, 6.05, 5.791], [8.698, 2.594, 12.784], [8.828, 3.955, 5.839], [6.67, 3.954, 9.189], [2.35, 8.626, 5.909], [1.227, 9.735, 6.244], [9.724, 7.338, 13.142], [1.048, 5.542, 12.419], [7.623, 1.512, 6.349], [4.156, 8.192, 10.288], [9.323, 7.994, 6.563], [3.425, 4.526, 9.324], [2.025, 3.406, 5.528], [4.542, 7.228, 9.074], [2.175, 1.933, 7.579], [1.922, 8.553, 14.364], [8.776, 1.486, 10.615], [0.158, 1.385, 9.167], [2.999, 3.543, 12.264], [5.944, 7.46, 8.255], [6.15, 8.318, 6.875], [4.376, 9.556, 12.435], [8.894, 8.534, 13.911], [9.742, 8.029, 9.678], [2.611, 0.697, 9.981], [8.635, 5.38, 7.991], [1.447, 2.0, 6.122], [6.803, 9.778, 10.593], [5.749, 1.954, 11.088], [7.299, 8.414, 11.224], [9.419, 2.868, 11.376], [1.636, 4.237, 11.654], [1.71, 0.561, 5.401], [4.178, 3.136, 9.62], [6.124, 7.472, 11.758], [3.375, 7.465, 6.359], [9.518, 6.581, 5.781], [3.705, 3.508, 13.782], [7.717, 8.217, 6.455], [4.468, 5.71, 9.615], [3.365, 7.484, 7.984], [2.111, 4.739, 6.504], [0.535, 7.079, 12.219], [8.258, 4.146, 8.966], [6.875, 0.624, 7.515], [3.033, 4.495, 7.8], [9.944, 7.774, 8.069], [5.273, 3.874, 13.965], [0.514, 3.046, 11.634], [5.924, 9.937, 6.968], [8.842, 2.826, 8.214], [9.841, 9.61, 10.04], [4.935, 7.755, 5.904], [0.576, 4.932, 7.003], [10.242, 9.147, 5.874], [0.355, 7.305, 10.62], [9.316, 0.489, 9.388], [5.719, 2.668, 9.612], [5.98, 1.523, 8.508], [8.313, 7.549, 10.289], [4.577, 8.029, 11.864], [8.959, 4.122, 10.441], [7.939, 9.021, 12.662], [1.67, 0.915, 8.731], [10.326, 1.927, 6.244], [8.086, 10.448, 8.361], [2.048, 4.634, 10.156], [3.893, 6.773, 12.601], [3.47, 1.872, 13.982], [6.945, 5.781, 17.27], [1.085, 5.068, 23.179], [0.932, 2.256, 17.666], [8.09, 6.513, 21.649], [8.376, 8.757, 18.918], [7.764, 0.65, 19.52], [9.842, 10.182, 19.083], [10.265, 9.621, 17.197], [1.134, 6.028, 19.519], [6.333, 2.677, 21.173], [9.788, 5.259, 18.981], [1.078, 2.624, 23.116], [9.84, 6.728, 17.57], [2.834, 3.92, 22.755], [0.171, 1.473, 15.846], [6.335, 3.927, 22.759], [0.978, 8.847, 19.327], [4.588, 10.318, 23.175], [2.978, 5.353, 18.827], [9.832, 7.92, 21.158], [2.838, 9.848, 19.294], [8.276, 3.902, 19.13], [1.274, 0.915, 19.39], [7.791, 2.219, 18.048], [4.181, 2.45, 17.984], [6.338, 10.647, 21.362], [8.091, 10.325, 23.173], [6.454, 4.968, 19.075], [2.838, 5.391, 21.363], [2.697, 6.696, 17.431], [6.508, 9.406, 19.386], [9.834, 10.646, 21.352], [4.704, 6.023, 19.602], [2.833, 2.67, 21.168], [9.559, 9.995, 14.292], [4.588, 1.261, 21.653], [9.838, 9.174, 22.741], [1.086, 1.258, 21.641], [9.827, 2.674, 21.162], [7.981, 6.315, 19.555], [2.508, 3.427, 18.583], [6.403, 8.691, 17.478], [8.086, 2.632, 23.125], [4.588, 6.509, 21.652], [4.58, 4.529, 17.544], [2.839, 9.172, 22.746], [6.348, 7.925, 21.167], [2.842, 7.918, 21.163], [2.84, 10.643, 21.355], [4.582, 5.07, 23.183], [9.67, 1.54, 18.294], [5.17, 2.313, 16.201], [1.087, 7.877, 23.111], [6.041, 2.966, 18.697], [7.989, 7.514, 17.173], [5.85, 4.386, 15.888], [8.098, 7.881, 23.124], [6.337, 5.398, 21.37], [6.813, 1.042, 14.149], [8.086, 1.265, 21.647], [1.087, 6.504, 21.645], [1.048, 7.888, 17.526], [4.581, 2.627, 23.129], [4.57, 8.856, 19.185], [4.593, 7.878, 23.122], [8.087, 5.075, 23.18], [9.837, 5.391, 21.359], [4.312, 0.962, 19.378], [6.343, 9.175, 22.751], [9.833, 3.921, 22.751], [1.089, 10.318, 23.166], [0.258, 10.197, 15.582], [2.982, 4.717, 14.575], [0.738, 8.232, 15.435], [7.262, 0.734, 12.117], [2.592, 9.321, 17.378], [3.211, 7.785, 14.875], [0.098, 4.026, 17.69], [4.656, 10.229, 15.719], [2.708, 1.54, 16.81], [3.249, 0.731, 15.345], [4.415, 8.151, 16.751], [8.21, 7.922, 15.242], [5.197, 6.277, 15.409], [8.687, 1.961, 14.91], [3.767, 0.985, 11.696], [7.476, 0.786, 16.651], [1.948, 10.188, 14.653], [7.672, 3.417, 16.182], [6.029, 0.815, 15.662], [3.882, 6.244, 14.251]]}, "notes_on_the_results": {"known_limit": "Where our DFT code holds a lanthanide's 4f shell in the core, it uses pslibrary's PAW files with an added f projector. That projector was set by agreement with VASP, so a repeat in VASP isn't wholly independent. "}, "run_times": ["melt and quench of 2 cells with the learned potential PET-MAD, 64 runs (164 atoms): 2,225 to 6,183 s each on 4 vCPUs (AMD EPYC, Intel Xeon).", "r²SCAN relaxation in our DFT code, 128 runs (164 atoms): 113 to 864 s each on 16 vCPUs (AMD EPYC, Intel Xeon).", "HSE06 single point in our DFT code, 4 runs (164 atoms): 510 to 821 s each on 16 vCPUs (AMD EPYC, Intel Xeon)."]}